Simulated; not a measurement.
{"formula": "C12H6N4O2Zn", "space_group": "Pc", "property": "Seebeck coefficient against doping and temperature", "of": {"carriers": "electrons"}, "method": {"name": "Boltzmann equation at a constant relaxation time, on r²SCAN's bands with spin–orbit coupling and without rVV10", "program": "The DFT code and BoltzTraP2 26.3.1", "known_error": "In our only tests with gaps over 1 eV in r²SCAN, on three oxides and TiCoSb, whose gaps reach 2.2 eV, it fell short of all 14 measured coefficients, typically by a third. Our checks add no k-points between the lines that a note describes, so a value can occasionally be off by several times what they show, above all where many bands cross near an edge, as in a supercell."}, "notes": ["Each mass is that of one parabolic band with as many electrons and the same conductivity or Seebeck coefficient.", "The values without an axis are for grains of all orientations side by side. In so low a symmetry the axes are the conductivity's principal ones, which are found anew at each doping and temperature.", "While one sign of carrier conducts, the coefficient depends on how the relaxation time changes with energy, and not on its length. The second set of values has scattering in proportion to the density of states, which in doped crystals missed measurements by more, nearly always falling short, and sometimes had the wrong sign.", "The highest power factor is sought among the dopings of 10¹⁷ to 10²¹ per cm³ that give the coefficient the carriers' own sign, and leave the Fermi level within 0.5 eV of the gap.", "Doping only moves the Fermi level in the static crystal's bands, which is crude at 10²¹ per cm³. Phonon drag and polarons are left out, and whether the crystal can be so doped or so heated isn't calculated.", "The remaining notes are on the crystal's structure and ground state.", "The gap in r²SCAN+rVV10 is typically 20 to 30% too narrow, by our tests."], "caution": "Some of these results are doubtful; see the notes after them.", "values": {"net_doping_per_cm3": [1e+18, 1e+19, 1e+20, 1e+21], "seebeck_coefficient_microvolt_per_K": {"300 K": [-710, -512, -313, -106], "600 K": [-740, -541, -342, -135], "900 K": [-753, -554, -355, -148]}, "seebeck_coefficient_with_scattering_by_density_of_states_microvolt_per_K": {"300 K": [-696, -498, -301, -106], "600 K": [-737, -539, -340, -135], "900 K": [-752, -554, -354, -148]}, "seebeck_coefficient_by_axis_microvolt_per_K": {"best conducting": {"300 K": [-725, -526, -327, -120], "600 K": [-749, -551, -351, -144], "900 K": [-759, -560, -361, -153]}, "second": {"300 K": [-680, -482, -282, -66], "600 K": [-707, -508, -308, -96], "900 K": [-724, -526, -326, -118]}, "third": {"300 K": [-683, -484, -286, -81], "600 K": [-728, -529, -330, -128], "900 K": [-750, -551, -352, -149]}}, "conductivity_over_relaxation_time_1e18_per_ohm_m_s": {"300 K": [0.0052, 0.052, 0.52, 4.5], "600 K": [0.0036, 0.036, 0.36, 3.0], "900 K": [0.0026, 0.026, 0.26, 2.3]}, "conductivity_over_relaxation_time_by_axis_1e18_per_ohm_m_s": {"best conducting": {"300 K": [0.01, 0.1, 1.0, 9.8], "600 K": [0.008, 0.08, 0.79, 7.0], "900 K": [0.0061, 0.061, 0.6, 5.3]}, "second": {"300 K": [0.0036, 0.036, 0.35, 2.5], "600 K": [0.0019, 0.019, 0.19, 1.4], "900 K": [0.0012, 0.012, 0.12, 0.92]}, "third": {"300 K": [0.0016, 0.016, 0.15, 1.1], "600 K": [0.00092, 0.0092, 0.09, 0.72], "900 K": [0.00065, 0.0065, 0.064, 0.54]}}, "fermi_level_above_the_conduction_band_bottom_eV": {"300 K": [-0.16, -0.1, -0.04, 0.04], "600 K": [-0.37, -0.25, -0.13, 0.01], "900 K": [-0.58, -0.41, -0.23, -0.03]}, "conductivity_mass_in_electron_masses": {"300 K": [5.4, 5.4, 5.5, 6.3], "600 K": [7.8, 7.8, 7.9, 9.3], "900 K": [11, 11, 11, 13]}, "seebeck_mass_in_electron_masses": {"300 K": [5.4, 5.3, 5.2, 3.9], "600 K": [3.4, 3.4, 3.3, 2.6], "900 K": [2.5, 2.5, 2.4, 2.0]}, "highest_power_factor_over_relaxation_time_1e10_W_per_m_K2_s": {"300 K": 7.2, "600 K": 6.6, "900 K": 5.6}, "doping_at_that_power_factor_per_cm3": {"300 K": 4e+20, "600 K": 5e+20, "900 K": 6e+20}, "seebeck_coefficient_at_that_power_factor_microvolt_per_K": {"300 K": -188, "600 K": -199, "900 K": -202}, "gap_of_these_bands_eV": 2.48}, "structure": {"cell": {"a": 4.766, "b": 10.628, "c": 10.413, "beta": 100.11}, "sites": [["Zn", "2a", -0.0048, 0.1453, -0.0009], ["C", "2a", 0.0223, 0.041, 0.7297], ["C", "2a", 0.0879, 0.7317, 0.2223], ["C", "2a", 0.1439, 0.5015, 0.2208], ["C", "2a", 0.1538, 0.1503, 0.6805], ["C", "2a", 0.2046, 0.3774, 0.6764], ["C", "2a", 0.2509, 0.3965, 0.1707], ["C", "2a", 0.3404, 0.1382, 0.5892], ["C", "2a", 0.3864, 0.6348, 0.0817], ["C", "2a", 0.4247, 0.4079, 0.0743], ["C", "2a", 0.4509, 0.2434, 0.5403], ["C", "2a", 0.4966, 0.475, 0.5332], ["C", "2a", 0.5352, 0.2932, 0.0195], ["O", "2a", 0.398, 0.1908, 0.0115], ["O", "2a", 0.7757, 0.301, 0.9837], ["N", "2a", 0.8126, 0.0776, 0.3524], ["N", "2a", 0.83, 0.1407, 0.2488], ["N", "2a", 0.9311, 0.0364, 0.8442], ["N", "2a", 0.9605, 0.0691, 0.1692], ["H", "2a", 0.0107, 0.4934, 0.2949], ["H", "2a", 0.2059, 0.3041, 0.2061], ["H", "2a", 0.3986, 0.0457, 0.5583], ["H", "2a", 0.5924, 0.233, 0.4701], ["H", "2a", 0.6355, 0.4672, 0.4616], ["H", "2a", 0.9368, 0.2796, 0.788]], "relaxed_in": "r²SCAN+rVV10", "starting_structure": "a measured one from the Crystallography Open Database"}, "ground_state": {"method": "r²SCAN+rVV10", "program": "dft", "energy_above_hull_meV_per_atom": 232, "magnetic_order": "none"}, "notes_on_the_results": {"notes": ["The electrons are so heavy that they may hop rather than move in bands, which the calculation assumes.", "The bands have a gap of 2.48 eV, against a gap of 2.48 eV without spin–orbit coupling.", "Within 0.3 eV of their bottom, the conduction bands have minima at the zone-boundary point k = (0.5, 0.5, 0) (one valley) and at the zone-boundary point k = (0, 0.5, 0) (one valley, 0.01 eV higher). Here k is in the reciprocal axes of the conventional cell. Valleys with a barrier of under 15 meV between them count as one. Where two bands cross, the interpolation can make the crossing look like a valley.", "The sums count the calculated bands' states within 1.2 eV of the band edges, with BoltzTraP2's limit on the Fermi function's argument (fd._FD_XMAX) set to 60. For the second set, our script finds the mean squared velocity at each energy in bins of 0.005 meV, on up to eight randomly shifted k-meshes.", "BoltzTraP2 interpolated the bands from 224 k-points that symmetry leaves distinct, and misses further points near the edges by about 2 meV. The crystal's lattice planes lie up to 10.6 Å apart, so each k-point near a band edge was put on a line of 12 across the zone, at right angles to those planes. As a check, the sums were repeated with lines of half as many, and with a Fourier series that is smoother from one line to the next, each time with other random shifts. That changes the given tables of Seebeck coefficients and conductivities by 1% or less, with a coefficient's size taken as at least 86 μV/K and at most 500."]}, "run_times": {"this_property": ["r²SCAN single point, 2 runs (50 atoms): 14 s (20 k-points) and 35 s (84 k-points) on 16 vCPUs (AMD EPYC).", "r²SCAN single point with band energies, 2 runs (50 atoms, 20 k-points): 26 s (bands at 50 k-points) and 32 s (bands at 67 k-points) on 16 vCPUs (AMD EPYC).", "r²SCAN+SOC single point with band energies, 2 runs (50 atoms, 20 k-points): 70 s (bands at 99 k-points) and 2.2 min (bands at 30 k-points) on 16 vCPUs.", "r²SCAN+SOC single point with band energies (50 atoms, 20 k-points, bands at 137 k-points): 4.6 min on 16 vCPUs (Intel Xeon).", "BoltzTraP2, band interpolation and Boltzmann transport, 3 runs (50 atoms, 8 bands): from 7 s to 11 s (both of those: 224 irreducible k-points) on 4 vCPUs (AMD EPYC), summing to 26 s.", "BoltzTraP2, band interpolation and search for valleys (50 atoms, 8 bands, 93 irreducible k-points): 1 s on 4 vCPUs (AMD EPYC).", "Together these used 2.6 vCPU-hours."]}}